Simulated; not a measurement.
{"material": "amorphous Y₀.₉B₀.₁O₁.₅ on 4H-SiC", "family": "amorphous insulators on GaN and silicon carbide", "design": {"channel": "4H-SiC", "host": "Y", "guest": "B", "share": 0.1, "nitrogen": 0}, "what": "one cell of amorphous Y₀.₉B₀.₁O₁.₅", "formula": "Y36B4O60", "method": "Quenched from the melt with the learned potential PET-MAD, which also gave the vibrations, and relaxed with its cell in r²SCAN (our DFT code). The gap with vibrations is from one snapshot, so its difference from the gap at rest is noisy. A gap is at Γ. It passes over one filled level for every 20 anions, and up to as many empty ones that are spread over fewer than ten atoms. The optical permittivity is from r²SCAN in VASP.", "check_against_measurements": {"summary": "Barriers for holes were compared with 18 photoemission values from three groups, mostly of simple oxides on GaN. A change of insulator within one group's values was 0.63 eV off, against 1.03 eV for predicting no change, but among the metal oxides alone it was hardly better than predicting no change. Barriers for electrons failed the same check (1.6 eV off, no better than no change), and oxynitrides, the interface's own dipole and the other properties are unchecked.", "properties": {"barrier for holes": {"bar": "missed, with an error in a change of 0.63 eV, where 0.5 was allowed and predicting no change gives 1.03", "least_change_taken_as_resolved": "0.65 eV"}}, "failed": {"barrier for electrons": "an error in a change of 1.63 eV, against a bar of 0.50 and 1.60 for predicting no change"}}, "known_limit": "Against 12 measured cases on GaN and SiC, ten of this method's conduction edges were within about 0.8 eV, as often high as low. MgO's was about 3 eV too low, and that of an oxide of Al and Ti 1.5 eV too high. So a change in the barrier for electrons between insulators was no better than predicting none.", "caveats": ["By our own rule, a cell is partly crystallised if its cations' strongest Bragg peak is over half a perfect crystal's. Glassy ones have 0.15 to 0.4 of it, and some lie between.", "The hybrid's gaps of these glasses can miss those of real films by about 2 eV either way. Silica's is 9.9 eV against a measured 8.9 (Afanas'ev and Stesmans, 2000), and MgO's barriers on GaN are 2.3 eV for holes and 0.1 for electrons, against a measured 1.2 and 2.8 (Supardan and colleagues, 2019)."], "quench_ps": 14.1, "partly_crystallised": false, "density_g_cm3": 4.882, "optical_permittivity_zz": 3.741, "gap_ev": {"r2scan": 4.184, "hse06": 5.183, "dielectric_dependent_pbe0": 6.079, "dielectric_dependent_pbe0_with_vibrations": 5.859}, "cations": {"B": {"anions_around": 3.0, "median_bond_angstrom": 1.371}, "Y": {"anions_around": 6.25, "median_bond_angstrom": 2.305}}, "largest_force_left_ev_angstrom": 0.031, "structure_from_learned_potential": {"lattice_angstrom": [[11.287, 0.0, 0.0], [0.0, 11.287, 0.0], [0.0, 0.0, 11.287]], "sites_fractional": [["O", 0.9458, 0.9323, 0.8925], ["Y", 0.2832, 0.6836, 0.1036], ["O", 0.1907, 0.8046, 0.9869], ["O", 0.255, 0.5039, 0.4191], ["Y", 0.0986, 0.181, 0.2521], ["Y", 0.0256, 0.4578, 0.0242], ["O", 0.8812, 0.7387, 0.7592], ["Y", 0.0517, 0.0664, 0.7839], ["O", 0.6893, 0.4771, 0.1448], ["O", 0.9026, 0.8799, 0.3858], ["Y", 0.8607, 0.2804, 0.8539], ["O", 0.7363, 0.7288, 0.5054], ["Y", 0.925, 0.807, 0.5812], ["O", 0.4771, 0.6992, 0.2026], ["O", 0.5288, 0.8762, 0.5463], ["Y", 0.5894, 0.8527, 0.1305], ["Y", 0.3254, 0.3419, 0.0414], ["Y", 0.2421, 0.6684, 0.5518], ["O", 0.4173, 0.675, 0.4559], ["Y", 0.2603, 0.9868, 0.0483], ["O", 0.4571, 0.9406, 0.0105], ["O", 0.2351, 0.4528, 0.6657], ["Y", 0.8291, 0.6678, 0.1379], ["B", 0.7383, 0.4315, 0.0444], ["O", 0.7392, 0.8132, 0.2682], ["O", 0.1278, 0.6588, 0.2196], ["O", 0.0463, 0.367, 0.4972], ["O", 0.6943, 0.1268, 0.4855], ["O", 0.4409, 0.318, 0.3945], ["Y", 0.5742, 0.1018, 0.9921], ["Y", 0.6872, 0.1114, 0.6833], ["O", 0.7781, 0.9428, 0.6386], ["Y", 0.5322, 0.5687, 0.0384], ["O", 0.2104, 0.8337, 0.4409], ["O", 0.7783, 0.3449, 0.4027], ["O", 0.0946, 0.0096, 0.1574], ["O", 0.6299, 0.743, 0.7791], ["O", 0.9831, 0.1728, 0.9445], ["O", 0.7252, 0.3264, 0.661], ["Y", 0.355, 0.1249, 0.7563], ["Y", 0.5553, 0.3426, 0.8116], ["Y", 0.9171, 0.0285, 0.0662], ["B", 0.8548, 0.8491, 0.2805], ["O", 0.2435, 0.174, 0.3842], ["O", 0.3973, 0.4776, 0.1533], ["O", 0.3867, 0.0119, 0.473], ["Y", 0.4353, 0.5166, 0.3415], ["O", 0.9224, 0.8406, 0.1785], ["Y", 0.0456, 0.7627, 0.873], ["Y", 0.4235, 0.1449, 0.2968], ["O", 0.3896, 0.6876, 0.694], ["O", 0.5859, 0.9949, 0.8059], ["O", 0.3729, 0.9478, 0.6724], ["O", 0.431, 0.2185, 0.9124], ["O", 0.0646, 0.9247, 0.6486], ["O", 0.9533, 0.4463, 0.8324], ["O", 0.8984, 0.1695, 0.6953], ["Y", 0.1031, 0.8432, 0.2729], ["Y", 0.6013, 0.3081, 0.4948], ["O", 0.6377, 0.5087, 0.7101], ["O", 0.2849, 0.8589, 0.2047], ["O", 0.6, 0.5082, 0.4623], ["B", 0.7318, 0.4466, 0.6623], ["O", 0.7236, 0.9716, 0.027], ["O", 0.584, 0.1975, 0.1713], ["Y", 0.6913, 0.9267, 0.4444], ["O", 0.0257, 0.1009, 0.4252], ["Y", 0.4011, 0.8349, 0.3534], ["Y", 0.9072, 0.2212, 0.5039], ["O", 0.5039, 0.2299, 0.6569], ["Y", 0.7716, 0.6094, 0.8371], ["O", 0.2025, 0.1691, 0.6469], ["O", 0.4365, 0.4518, 0.9086], ["O", 0.893, 0.5567, 0.2764], ["Y", 0.3007, 0.5637, 0.8175], ["O", 0.2237, 0.0491, 0.8715], ["O", 0.9352, 0.6308, 0.9867], ["Y", 0.2463, 0.3238, 0.5152], ["O", 0.6843, 0.2064, 0.8687], ["Y", 0.0767, 0.5098, 0.3341], ["O", 0.6839, 0.7042, 0.0141], ["O", 0.1362, 0.6562, 0.7386], ["O", 0.5424, 0.9571, 0.2925], ["O", 0.8938, 0.1579, 0.2114], ["O", 0.8301, 0.5067, 0.6281], ["Y", 0.46, 0.8305, 0.8242], ["Y", 0.7538, 0.277, 0.2225], ["Y", 0.5642, 0.6723, 0.5929], ["Y", 0.7907, 0.5526, 0.4357], ["O", 0.4081, 0.6864, 0.9479], ["B", 0.432, 0.9481, 0.5665], ["O", 0.0239, 0.6323, 0.5082], ["O", 0.8365, 0.3617, 0.0519], ["O", 0.0959, 0.3712, 0.1894], ["O", 0.3027, 0.1683, 0.1437], ["Y", 0.0376, 0.4989, 0.6603], ["Y", 0.1802, 0.0234, 0.5147], ["O", 0.6876, 0.4537, 0.9358], ["Y", 0.7552, 0.8876, 0.832], ["O", 0.2038, 0.4934, 0.9778]]}, "structure_after_r2scan": {"lattice_angstrom": [[11.147, 0.042, 0.06], [0.042, 11.399, -0.098], [0.06, -0.098, 11.255]], "sites_fractional": [["O", 0.9455, 0.9313, 0.8929], ["Y", 0.278, 0.6857, 0.1004], ["O", 0.1885, 0.8065, 0.9847], ["O", 0.2563, 0.5037, 0.4239], ["Y", 0.1057, 0.1805, 0.25], ["Y", 0.0286, 0.4609, 0.021], ["O", 0.8752, 0.7444, 0.7608], ["Y", 0.0521, 0.0627, 0.7835], ["O", 0.6893, 0.4793, 0.1407], ["O", 0.8997, 0.8779, 0.3827], ["Y", 0.8636, 0.2807, 0.8513], ["O", 0.741, 0.7253, 0.5064], ["Y", 0.923, 0.8039, 0.5807], ["O", 0.4745, 0.6999, 0.2003], ["O", 0.5282, 0.8731, 0.5411], ["Y", 0.5885, 0.853, 0.1244], ["Y", 0.3159, 0.3465, 0.0517], ["Y", 0.242, 0.671, 0.5517], ["O", 0.4181, 0.6751, 0.454], ["Y", 0.2596, 0.9866, 0.0484], ["O", 0.4563, 0.9426, 0.0099], ["O", 0.241, 0.4498, 0.6687], ["Y", 0.8254, 0.6593, 0.1414], ["B", 0.7411, 0.433, 0.0393], ["O", 0.7357, 0.8083, 0.2667], ["O", 0.1262, 0.6612, 0.2259], ["O", 0.0501, 0.3613, 0.4933], ["O", 0.6923, 0.127, 0.4853], ["O", 0.442, 0.3188, 0.3991], ["Y", 0.5702, 0.1061, 0.9945], ["Y", 0.6854, 0.1148, 0.6826], ["O", 0.7754, 0.9443, 0.6351], ["Y", 0.528, 0.5681, 0.0424], ["O", 0.2094, 0.8314, 0.4405], ["O", 0.7837, 0.3436, 0.4083], ["O", 0.0916, 0.0103, 0.1572], ["O", 0.6246, 0.7532, 0.779], ["O", 0.9766, 0.1657, 0.9426], ["O", 0.7212, 0.3311, 0.6691], ["Y", 0.3577, 0.1242, 0.7581], ["Y", 0.5519, 0.3426, 0.816], ["Y", 0.9141, 0.0303, 0.0667], ["B", 0.8522, 0.8449, 0.2768], ["O", 0.2471, 0.1735, 0.3854], ["O", 0.3998, 0.4741, 0.1596], ["O", 0.3888, 0.0112, 0.4697], ["Y", 0.4391, 0.5145, 0.3455], ["O", 0.9207, 0.8355, 0.1741], ["Y", 0.0403, 0.7596, 0.8751], ["Y", 0.4283, 0.1431, 0.2979], ["O", 0.3856, 0.6914, 0.6931], ["O", 0.5761, 0.0029, 0.8027], ["O", 0.3688, 0.9477, 0.6671], ["O", 0.4266, 0.2216, 0.916], ["O", 0.0625, 0.924, 0.6444], ["O", 0.9888, 0.4238, 0.8343], ["O", 0.8966, 0.1668, 0.6916], ["Y", 0.0997, 0.848, 0.2741], ["Y", 0.6037, 0.3106, 0.4985], ["O", 0.6264, 0.5129, 0.7127], ["O", 0.2826, 0.8622, 0.2039], ["O", 0.6061, 0.5083, 0.4649], ["B", 0.7259, 0.4505, 0.6719], ["O", 0.7201, 0.9725, 0.0241], ["O", 0.5895, 0.2016, 0.1752], ["Y", 0.6917, 0.9284, 0.4427], ["O", 0.0302, 0.0928, 0.4196], ["Y", 0.4017, 0.8321, 0.3495], ["Y", 0.911, 0.2146, 0.4997], ["O", 0.5014, 0.2324, 0.6581], ["Y", 0.7565, 0.6213, 0.838], ["O", 0.2027, 0.1677, 0.6489], ["O", 0.4308, 0.4523, 0.9147], ["O", 0.8947, 0.5414, 0.2719], ["Y", 0.3018, 0.5662, 0.8182], ["O", 0.2262, 0.0418, 0.8694], ["O", 0.9278, 0.6262, 0.982], ["Y", 0.2535, 0.3208, 0.5174], ["O", 0.6836, 0.207, 0.8714], ["Y", 0.0839, 0.5068, 0.33], ["O", 0.6817, 0.7011, 0.0162], ["O", 0.1314, 0.6542, 0.734], ["O", 0.5429, 0.9575, 0.2885], ["O", 0.8991, 0.1679, 0.2121], ["O", 0.8292, 0.5088, 0.6481], ["Y", 0.4503, 0.8356, 0.824], ["Y", 0.7581, 0.2881, 0.2228], ["Y", 0.5644, 0.6736, 0.5902], ["Y", 0.8063, 0.5491, 0.4454], ["O", 0.4111, 0.6886, 0.9467], ["B", 0.4315, 0.9468, 0.5625], ["O", 0.01, 0.6215, 0.5033], ["O", 0.841, 0.3642, 0.0482], ["O", 0.1193, 0.3684, 0.1759], ["O", 0.3051, 0.1656, 0.1451], ["Y", 0.0429, 0.4914, 0.661], ["Y", 0.1832, 0.0225, 0.5156], ["O", 0.6923, 0.4543, 0.9303], ["Y", 0.753, 0.8959, 0.8281], ["O", 0.2055, 0.5193, 0.9868]]}, "run_times": ["r²SCAN and HSE06 on the channel's crystal in our DFT code (8 atoms): 8 s on 16 vCPUs (Intel Xeon).", "melt, quench and vibrations of the glass with PET-MAD, 6 runs (100 atoms): 1,810 to 1,949 s each on 4 vCPUs (AMD EPYC).", "r²SCAN relaxation of the glass in our DFT code, 6 runs (100 atoms): 137 to 576 s each on 16 vCPUs (Intel Xeon).", "levels of the glass in our DFT code, once with HSE06 and twice with dielectric-dependent PBE0, 6 runs (100 atoms): 255 to 721 s each on 16 vCPUs (Intel Xeon).", "melt and quench of the insulator on the channel with PET-MAD, 10 runs (275 atoms): 1,012 to 1,411 s each on 16 vCPUs (AMD EPYC, Intel Xeon).", "r²SCAN relaxation of the stack in our DFT code, 10 runs (371 atoms): 254 to 728 s each on 16 vCPUs (Intel Xeon)."]}